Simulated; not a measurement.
{"formula": "CaPdAl3", "space_group": "Pnma", "property": "relaxed structure and formation energy", "method": {"name": "r²SCAN", "program": "dft", "known_error": "On alloys and other crystals with few anions or none in our tests, it missed measured formation enthalpies by 0.05 eV per atom and volumes by 1.5% on average. Its competing phases and elements may have used any of our builds. Put on one zero, their energies agreed within 0.13 meV per atom in nine of ten, but about one magnetic run in fifty ended in another state."}, "notes": ["A learned potential took the relaxation's first steps, and DFT finished it. No distortion of lower symmetry was looked for, except any that an order of spins or orbitals brings, so the crystal may be unstable against one.", "The hull is built from a list of measured and predicted phases of these elements, in the same method. Most of those were relaxed by a learned potential and then loosely by DFT, which in a few left the potential's cell as it was.", "In our tests the cohesive energies of 22 transition metals missed by 0.4 eV per atom on average, and a compound carries its elements' errors in proportion.", "The states at the Fermi level are averaged over about 0.1 eV.", "A label such as Al1 counts that element's sites, in the structure's order.", "The formation energy is relative to fcc Ca, fcc Pd (ferromagnetic in r²SCAN, unlike the real metal; the moments lower that metal by about 10 meV per Pd atom) and fcc Al.", "Our list of phases has no other structure of this formula, so none was compared."], "values": {"formation_energy_eV_per_atom": -0.587, "energy_above_hull_meV_per_atom": 54, "cohesive_energy_eV_per_atom": 3.98, "band_gap_eV": 0.0, "states_at_fermi_level_per_eV_per_atom": 0.29, "unenhanced_sommerfeld_coefficient_mJ_per_K2_per_mol_of_atoms": 0.69, "density_g_per_cm3": 3.91, "volume_Å3_per_atom": 19.31, "magnetic_order": "none", "dimensions_of_bonding": 3, "is_polar": false, "nearest_neighbours_Å": {"Pd–Al": 2.44, "Ca–Pd": 3.11}, "neighbours": {"Ca": "2 Pd at 3.11 Å, 11 Al at 3.15 to 3.78 Å and 2 Ca at 3.69 Å", "Pd": "7 Al at 2.44 to 2.61 Å and 2 Ca at 3.11 Å", "Al1": "3 Pd (1 at 2.57 and 2 at 2.60 Å), 6 Al (1 at 2.73, 1 at 2.85 and 4 at 3.01 Å) and 3 Ca (2 at 3.15 and 1 at 3.29 Å) [distorted cuboctahedron]", "Al2": "2 Pd at 2.61 Å, 6 Al at 2.73 to 2.99 Å and 4 Ca (2 at 3.18, 1 at 3.46 and 1 at 3.78 Å)", "Al3": "2 Pd at 2.44 and 2.47 Å (162° apart), 6 Al (2 at 2.97, 2 at 2.99 and 2 at 3.01 Å) and 4 Ca (2 at 3.34, 1 at 3.37 and 1 at 3.51 Å) [distorted cuboctahedron]"}, "lowest_mixture_of_other_formulas": [{"formula": "Ca2Pd3Al9", "space_group": "Cmcm", "share_of_atoms": 0.7, "formation_energy_eV_per_atom": -0.659, "structure_is_by_analogy": true}, {"formula": "Ca2PdAl3", "space_group": "P6_3/mmc", "share_of_atoms": 0.3, "formation_energy_eV_per_atom": -0.598, "structure_is_from": "Alexandria"}], "energy_above_that_mixture_meV_per_atom": 54}, "structure": {"cell": {"a": 8.34, "b": 4.165, "c": 11.116}, "sites": [["Ca", "4c", 0.1822, 0.25, 0.0072], ["Pd", "4c", 0.119, 0.25, 0.3617], ["Al", "4c", 0.0558, 0.25, 0.5883], ["Al", "4c", 0.3477, 0.25, 0.7221], ["Al", "4c", 0.3944, 0.25, 0.2796]], "relaxed_in": "r²SCAN", "before_relaxation": {"source": "a guess, made by putting other elements into a known structure and scaling its cell", "space_group": "Pnma", "cell": {"a": 8.392, "b": 4.158, "c": 11.15}, "sites": [["Ca", "4c", 0.1827, 0.25, 0.0054], ["Pd", "4c", 0.1136, 0.25, 0.358], ["Al", "4c", 0.0521, 0.25, 0.5824], ["Al", "4c", 0.3523, 0.25, 0.7254], ["Al", "4c", 0.3872, 0.25, 0.2763]]}}, "notes_on_the_results": {"notes": ["No moments survive from a start with parallel spins."]}, "run_times": {"relaxation_and_ground_state": ["The learned potential PET-MAD, first guess at the structure, which DFT may not use (20 atoms): 14 s on 4 vCPUs (AMD EPYC).", "r²SCAN single point, 2 runs (20 atoms): 17 s (108 k-points, light settings) and 33 s (30 k-points, spin-polarised) on 4 vCPUs (Intel Xeon).", "r²SCAN single point, 2 runs (20 atoms): 15 s (108 k-points, spin-polarised, light settings) and 22 s (240 k-points) on 16 vCPUs (Intel Xeon).", "r²SCAN relaxation (20 atoms, 120 k-points, 6 steps): 24 s on 16 vCPUs (Intel Xeon).", "r²SCAN single point with band energies (20 atoms, 120 k-points, bands at 138 k-points): 26 s on 16 vCPUs (Intel Xeon).", "Together these used 27 vCPU-minutes."]}}